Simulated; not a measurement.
{"subject": "Diffusion of one Mo adatom on two layers of pseudomorphic Ru on Cu(111)", "series": ["Adatoms on two layers of pseudomorphic Ru on Cu(111), in which the adatom changes", "Mo adatoms on Cu(111), with a pseudomorphic cap beneath them, in which the cap changes"], "method": {"PBEsol": "Plane-wave PAW in the DFT code, with a cutoff of 420 eV (the middle of a smooth one), 3 × 3 k-points centred on Γ, Gaussian smearing of 0.15 eV extrapolated to zero, and a dipole correction. Sites and saddles were run without spin, unless a test of each found a lower magnetic state. Each site and saddle is converged to 0.03 eV/Å on DFT's own forces, and each saddle's DFT curvature along its path is negative or nearly zero, unless a doubt says otherwise. Forces had an SCF tolerance of 1e-6 eV an atom, which is looser than the default. Each energy had the default, and the program's search for lower electronic states. In a magnetic slab that search keeps the order of the slab's moments.", "r²SCAN+rVV10": "Converged in the same way at its own lattice constant (-0.1%), with a cutoff of 450 eV. Its points began at PBEsol's, and it had no search of its own for other sites or paths.", "RPBE": "Converged in the same way at its own lattice constant (+3.1%), with a cutoff of 420 eV. Its points began at PBEsol's, and it had no search of its own for other sites or paths.", "search": "The learned potential PET-MAD-S v1.6.0, corrected to this case's 122 PBEsol points, proposed the structures. From 10 unlike places it found 22 sites and traced 35 paths between sites, and 3 exchanges with one surface atom, of which DFT followed the lowest if it came within about 0.6 eV of the hops. Every energy here is DFT's, but which sites a saddle joins, and the stability of each point in other directions, rest on that corrected potential.", "left_out": "The energies have no zero-point or thermal part, and no spin–orbit coupling. The cell is neutral, and the surface has no defects but those named."}, "known_errors": ["No measurement on a strained, capped, alloyed or partly covered metal was compared. Against 87 measured barriers on flat faces, mostly of metals, r²SCAN+rVV10's median error is 26% (0.08 eV), more often too high than too low, which misses our mark of 20%. Between cases that share an adatom or a substrate and differ by over 0.1 eV, it has the right order in 169 of 186 pairs, with a mean error of 47% of the mean difference. The measurements have errors too, and those of different laboratories sometimes differ severalfold. On the 67 that all three have, the median errors are 25% in r²SCAN+rVV10, 26% in PBEsol and 19% in RPBE.", "Against 26 measured adsorption energies of metal atoms, nearly all on metals, r²SCAN+rVV10's median error is 26% (0.53 eV; always guessing the measured median gives 15%), and it binds too strongly in 21. That misses our mark of 10%.", "A harder search from other starts, begun on another potential, was made for 24 random cases of this sort. It changed none of 31 barriers by over 0.03 eV, and 2 more had a value in only one of the searches. Rearranged structures are only met by chance, and it met one over 0.1 eV below the usual search's lowest in 1 of those cases. In one its lowest site was 1.6 eV (20%) higher.", "In 15 random cases on flat metals, two more layers with a finer k-mesh and more vacuum changed barriers by a mean of 0.01 eV (2% of their mean size) and at most 0.03 eV, and adsorption energies by a mean of 0.04 eV (1% or less of their mean size) and at most 0.14 eV. In 1 case the larger cell gave no barrier. In one more the two cells' lowest sites were unlike structures, 2.8 eV apart.", "In 11 random cases on flat metals, a wider cell changed barriers by a mean of 0.01 eV (3% of their mean size) and at most 0.07 eV, and adsorption energies by a mean of 0.04 eV (1% of their mean size) and at most 0.11 eV. In one more the two cells' lowest sites were unlike structures, 1.1 eV apart."], "meanings": "An adsorption energy is from the clean slab and the free atom, and is negative where the atom binds. A barrier for hopping is the highest saddle on the lowest route that was found from the adatom's lowest site to a copy of it, less that site's energy. A structure counts as rearranged, and not as a site, if an atom of the slab has left its place, or if the adatom lies over 2 Å below where it would touch the slab from above (by covalent radii). In an exchange the adatom takes a surface atom's place, and that atom becomes the adatom. Its barrier also counts from the lowest site.", "doubts": ["Some of these results are doubtful; see the notes after them."], "energies_eV": {"barrier for exchange with a surface atom": {"PBEsol": 1.431, "r²SCAN+rVV10": 1.203, "RPBE": 1.32}, "adsorption energy": {"PBEsol": -5.827, "r²SCAN+rVV10": -4.754, "RPBE": -4.35}}, "not_found": ["The barrier for hopping in the easiest direction isn't given in PBEsol, r²SCAN+rVV10 and RPBE, as PBEsol's lowest route is at its top mostly a shift of the whole reconstructed layer, and not a move of the adatom. That route's top lies 0.78, 0.59 and 1.15 eV above the site."], "agreement_between_methods": ["The adsorption energy spans 1.477 eV among these 3 methods, or 30% of their mean size.", "They agree on the sign of each energy that more than one of them gives."], "rates_per_second": {"about": "At 25, 100, 250 and 400 °C, for crossing one copy of that saddle from the site that its barrier counts from, by transition-state theory with no tunnelling or recrossing. The prefactors haven't been checked against measurements, and an error of 0.1 eV in a barrier changes a rate 49-fold at 25 °C and 5.6-fold at 400 °C.", "exchange with a surface atom": {"prefactor": "6.2e12, 7.8e12, 1.1e13, 1.4e13 (assumed to be kT/h, so these rates may be tenfold off or more)", "PBEsol": "4.0e-12, 3.7e-7, 1.8e-1, 2.7e2", "r²SCAN+rVV10": "2.9e-8, 4.4e-4, 2.8e1, 1.4e4", "RPBE": "3.0e-10, 1.2e-5, 2.1e0, 1.8e3", "fastest_over_slowest": "7.1e3, 1.2e3, 1.6e2, 51"}}, "routes_in_PBEsol": {"barrier for exchange with a surface atom": "On the corrected potential the Ru atom that is pushed out ends 2.4 Å from where the adatom was."}, "sites_and_saddles_in_PBEsol": {"lowest site": {"nearest_neighbours_A": "2 Ru at 2.44, 1 Ru at 2.46, 1 Ru at 2.50", "height_over_the_clean_slab's_outermost_atom_A": 1.83, "most_displaced_atom_of_the_slab": "Ru, by 0.98 Å, with its neighbours 1 Mo at 2.46, 2 Ru at 2.52, 2 Ru at 2.56, 2 Ru at 2.63, 2 Ru at 2.66 Å", "adatom's_Bader_charge_e": 0.53, "adatom's_Hirshfeld_moment_muB": 0.0, "change_in_the_work_function_eV": -0.61, "atoms_around_the_adatom_A": "Mo 0.00 0.00 0.00; Ru 1.29 -0.35 -2.04; Ru -1.29 -0.35 -2.04; Ru 0.00 -2.27 -0.95; Ru 0.00 1.89 -1.64; Ru 2.52 -2.32 -0.96; Ru -2.52 -2.32 -0.96; Ru 2.52 1.97 -1.81; Ru -2.52 1.97 -1.81"}, "saddle of the hop, whose barrier isn't given": {"energy_over_the_lowest_site_eV": 0.782, "nearest_neighbours_A": "1 Ru at 2.40, 1 Ru at 2.43, 1 Ru at 2.45, 1 Ru at 2.56", "height_over_the_clean_slab's_outermost_atom_A": 1.88, "most_displaced_atom_of_the_slab": "Ru, by 1.28 Å, with its neighbours 1 Ru at 2.51, 1 Ru at 2.55, 2 Ru at 2.56, 1 Ru at 2.62, 1 Ru at 2.63, 1 Ru at 2.68 Å", "adatom's_Bader_charge_e": 0.52, "adatom's_Hirshfeld_moment_muB": 0.0, "change_in_the_work_function_eV": -0.55, "adatom's_rough_share_of_the_motion_along_the_path": 0.19, "atoms_around_the_adatom_A": "Mo 0.00 0.00 0.00; Ru 0.45 0.63 -2.27; Ru -2.01 0.61 -1.22; Ru -0.82 -1.58 -1.68; Ru 1.67 -1.50 -1.22; Ru -0.65 2.68 -1.06; Ru -3.15 -1.62 -0.65; Ru 3.05 0.48 -2.01; Ru 1.69 2.83 -2.04; Ru 0.51 -3.73 -1.70"}, "saddle of the exchange": {"energy_over_the_lowest_site_eV": 1.431, "nearest_neighbours_A": "1 Ru at 2.22, 1 Ru at 2.41, 1 Ru at 2.50, 1 Ru at 2.58", "height_over_the_clean_slab's_outermost_atom_A": 1.81, "most_displaced_atom_of_the_slab": "Ru, by 1.90 Å, with its neighbours 1 Mo at 2.22, 1 Ru at 2.52, 1 Ru at 2.56, 1 Ru at 2.60 Å", "adatom's_Bader_charge_e": 0.53, "adatom's_Hirshfeld_moment_muB": 0.0, "change_in_the_work_function_eV": -0.56, "adatom's_rough_share_of_the_motion_along_the_path": 0.42, "atoms_around_the_adatom_A": "Mo 0.00 0.00 0.00; Ru -1.19 -1.87 -0.10; Ru 0.09 1.09 -2.14; Ru 1.49 -1.08 -1.69; Ru -2.16 1.01 -0.99; Ru 2.74 1.11 -1.80; Ru -0.90 3.20 -1.00; Ru 0.22 -3.21 -1.77; Ru -3.41 -1.12 -1.02; Ru 1.42 3.35 -2.03"}, "end of the exchange": {"nearest_neighbours_A": "1 Ru at 2.39, 1 Ru at 2.48, 1 Ru at 2.57, 1 Ru at 2.58, 1 Ru at 2.59, 2 Ru at 2.64, 2 Ru at 2.66, 1 Ru at 2.67, 1 Ru at 2.68", "height_over_the_clean_slab's_outermost_atom_A": -0.19, "most_displaced_atom_of_the_slab": "Ru, by 2.20 Å, with its neighbours 1 Mo at 2.39, 1 Ru at 2.50, 1 Ru at 2.53, 1 Ru at 2.64 Å", "place": "in the place of the atom that it pushed out", "adatom's_Bader_charge_e": 0.79, "adatom's_Hirshfeld_moment_muB": 0.0, "atoms_around_the_adatom_A": "Mo 0.00 0.00 0.00; Ru -0.30 -1.18 2.06; Ru 1.26 2.14 0.00; Ru -1.12 2.05 1.08; Ru -1.28 -2.24 -0.02; Ru -2.35 -0.16 1.06; Ru 2.63 -0.11 0.21; Ru 1.30 -2.28 0.28; Ru 0.25 1.27 -2.32; Ru 1.54 -0.95 -1.94; Ru -2.06 1.14 -1.26; Ru -1.01 -0.93 -2.31; Ru -0.79 3.31 -1.20; Ru 2.81 1.22 -1.94; Ru -3.31 -1.06 -1.22; Ru 0.30 -3.13 -1.94; Ru -3.63 2.04 0.56"}, "other site 1": {"energy_over_the_lowest_site_eV": -0.001, "nearest_neighbours_A": "2 Ru at 2.44, 1 Ru at 2.46, 1 Ru at 2.51", "height_over_the_clean_slab's_outermost_atom_A": 1.83, "most_displaced_atom_of_the_slab": "Ru, by 0.99 Å, with its neighbours 2 Ru at 2.52, 1 Ru at 2.56, 1 Ru at 2.57, 2 Ru at 2.59, 1 Ru at 2.63, 1 Ru at 2.64 Å", "adatom's_Bader_charge_e": 0.53, "adatom's_Hirshfeld_moment_muB": 0.0, "change_in_the_work_function_eV": -0.61, "atoms_around_the_adatom_A": "Mo 0.00 0.00 0.00; Ru -0.35 1.29 -2.04; Ru 0.94 -0.94 -2.04; Ru 1.96 1.13 -0.95; Ru -1.65 -0.95 -1.65; Ru 0.74 3.34 -0.96; Ru 3.27 -1.03 -0.96; Ru -2.97 1.20 -1.81; Ru -0.45 -3.17 -1.81"}, "other site 2": {"energy_over_the_lowest_site_eV": 0.201, "nearest_neighbours_A": "1 Ru at 2.33, 2 Ru at 2.40", "height_over_the_clean_slab's_outermost_atom_A": 1.96, "most_displaced_atom_of_the_slab": "Ru, by 1.00 Å, with its neighbours 1 Mo at 2.40, 1 Ru at 2.49, 1 Ru at 2.54, 1 Ru at 2.55, 2 Ru at 2.63, 1 Ru at 2.65, 1 Ru at 2.66, 1 Ru at 2.77 Å", "adatom's_Bader_charge_e": 0.5, "adatom's_Hirshfeld_moment_muB": 0.0, "atoms_around_the_adatom_A": "Mo 0.00 0.00 0.00; Ru -0.14 -0.08 -2.32; Ru 0.87 1.98 -1.05; Ru 2.15 -0.23 -1.05; Ru -1.42 2.10 -2.14; Ru 1.10 -2.28 -2.14; Ru -2.75 -0.14 -1.91; Ru -1.49 -2.31 -1.91; Ru 1.92 1.11 -3.46"}}, "clean_surface": {"work_function_eV": {"PBEsol": 5.07, "r²SCAN+rVV10": 5.09, "RPBE": 4.71}, "top_layer's_d_band_centre_from_the_Fermi_level_eV": {"PBEsol": {"Ru": -1.83}}, "largest_Hirshfeld_moment_of_an_atom_muB": {"PBEsol": 0.0, "r²SCAN+rVV10": 0.29, "RPBE": 0.0}}, "free_atom": {"moment_muB": {"PBEsol": 6.0, "r²SCAN+rVV10": 6.0, "RPBE": 6.0}}, "notes_on_the_results": {"doubts": ["At the lowest site an atom far from the adatom has moved by 0.9 Å, so its energy probably depends on the cell's size.", "At the saddle of the hop an atom far from the adatom has moved by 0.9 Å, so its energy probably depends on the cell's size.", "At the saddle of the exchange an atom far from the adatom has moved by 0.7 Å, so its energy probably depends on the cell's size.", "At the end of the exchange an atom far from the adatom has moved by 0.7 Å, so its energy probably depends on the cell's size.", "At the other site 1 an atom far from the adatom has moved by 0.9 Å, so its energy probably depends on the cell's size.", "At the other site 2 an atom far from the adatom has moved by 0.5 Å, so its energy probably depends on the cell's size.", "The clean slab is magnetic in r²SCAN+rVV10 (up to 0.29 μB on an atom), but not in PBEsol and RPBE. That magnetism may be an error of the functional, which its values then carry."]}, "run_times": ["r²SCAN+rVV10 relaxation of a bulk metal in the DFT code (1 atoms): 8 s on 8 vCPUs (AMD EPYC).", "r²SCAN+rVV10 relaxation of a clean slab (80 atoms): 1,021 s on 16 vCPUs (AMD EPYC).", "PBEsol relaxation of a bulk metal in the DFT code (1 atoms): 7 s on 8 vCPUs (AMD EPYC).", "PBEsol relaxation of a clean slab, 2 runs (80 atoms): 66 to 349 s each on 16 vCPUs (AMD EPYC).", "search for sites and paths on the learned potential PET-MAD-S v1.6.0 (81 atoms): 4,876 s on 8 vCPUs (Intel Xeon).", "PBEsol single points that steer the search in the DFT code, 22 runs (81 atoms): 45 to 484 s each on 16 vCPUs (AMD EPYC, AMD EPYC 9755, Intel Xeon, Intel Xeon 6975P-C).", "search for sites and paths on the learned potential PET-MAD-S v1.6.0, corrected to the DFT points so far, 10 runs (81 atoms): 705 to 4,692 s each on 16 vCPUs (AMD EPYC, Intel Xeon).", "PBEsol points that settle a minimum, and its search for lower states, in the DFT code, 8 runs (81 atoms): 281 to 829 s each on 16 vCPUs (AMD EPYC, AMD EPYC 9755, Intel Xeon, Intel Xeon 6975P-C).", "PBEsol points that settle a saddle, and its search for lower states, in the DFT code, 5 runs (81 atoms): 489 to 1,035 s each on 16 vCPUs (AMD EPYC, AMD EPYC 9755, Intel Xeon).", "PBEsol single point of a clean slab, with the search for lower states, in the DFT code (80 atoms): 402 s on 16 vCPUs (AMD EPYC).", "PBEsol states of a free atom in the DFT code (1 atoms): 10 s on 8 vCPUs (AMD EPYC).", "r²SCAN+rVV10 single point of a clean slab, with the search for lower states, in the DFT code (80 atoms): 673 s on 16 vCPUs (AMD EPYC).", "r²SCAN+rVV10 states of a free atom in the DFT code (1 atoms): 25 s on 8 vCPUs (AMD EPYC).", "r²SCAN+rVV10 points that settle a saddle, and its search for lower states, in the DFT code, 2 runs (81 atoms): 2,757 to 5,930 s each on 16 vCPUs (AMD EPYC 9755, Intel Xeon Platinum 8488C).", "r²SCAN+rVV10 points that settle a minimum, and its search for lower states, in the DFT code, 3 runs (81 atoms): 1,310 to 2,057 s each on 16 vCPUs (AMD EPYC, Intel Xeon).", "RPBE relaxation of a bulk metal in the DFT code (1 atoms): 6 s on 8 vCPUs (AMD EPYC).", "RPBE relaxation of a clean slab, 2 runs (80 atoms): 62 to 290 s each on 16 vCPUs (AMD EPYC).", "RPBE single point of a clean slab, with the search for lower states, in the DFT code (80 atoms): 439 s on 16 vCPUs (AMD EPYC).", "RPBE states of a free atom in the DFT code (1 atoms): 9 s on 8 vCPUs (AMD EPYC).", "RPBE points that settle a saddle, and its search for lower states, in the DFT code, 2 runs (81 atoms): 597 to 673 s each on 16 vCPUs (Intel Xeon).", "RPBE points that settle a minimum, and its search for lower states, in the DFT code, 3 runs (81 atoms): 372 to 634 s each on 16 vCPUs (AMD EPYC, Intel Xeon, Intel Xeon 6975P-C).", "PBEsol points that settle a minimum, and its search for lower states, in the DFT code (81 atoms): 44 s on one H100.", "PBEsol points that settle a saddle, and its search for lower states, in the DFT code (81 atoms): 58 s on one H100.", "r²SCAN+rVV10 points that settle a saddle, and its search for lower states, in the DFT code, 2 runs (81 atoms): 97 to 140 s each on one H100.", "RPBE points that settle a saddle, and its search for lower states, in the DFT code, 2 runs (81 atoms): 48 to 68 s each on one H100.", "PBEsol relaxation of a clean slab (80 atoms): 20 s on one H100.", "PBEsol single point of a clean slab, with the search for lower states, in the DFT code (80 atoms): 28 s on one H100.", "r²SCAN+rVV10 relaxation of a clean slab (80 atoms): 19 s on one H100.", "r²SCAN+rVV10 single point of a clean slab, with the search for lower states, in the DFT code (80 atoms): 29 s on one H100.", "RPBE relaxation of a clean slab (80 atoms): 10 s on one H100.", "RPBE single point of a clean slab, with the search for lower states, in the DFT code (80 atoms): 21 s on one H100."]}